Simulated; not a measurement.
{"material": "amorphous Ge₅₀In₂₀Se₃₀", "family": "infrared chalcogenide glasses", "design": {"base": "Ge", "second": "In", "second_percent": 20, "third": "Se", "third_percent": 30, "fourth": null, "fourth_percent": 0}, "nominal_atomic_percent": {"Ge": 50.0, "In": 20.0, "Se": 30.0}, "method": "One cell of this glass, which learned potentials quenched from the melt and DFT then relaxed. One cell's values scatter about the glass's. The melts were cooled under a load, which was chosen to bring six trial glasses near their measured densities. So fast a quench leaves more disorder than a real glass has, and the composition may really crystallise or unmix. VASP then calculated the cells in r²SCAN+rVV10 at one k-point, without spin. A cell counts as relaxed if no force is over 0.15 eV/Å. A learned potential proposes how the ions follow a strain or a field, and directions in which it slides are pinned. That can leave one cell's modulus a fifth too high. The moduli are Voigt's averages, an upper bound. Neighbours are counted within 0.4 Å of the sum of their covalent radii but not across four-membered rings, and their means are over the atoms. The mean bond length averages each kind of bond's median. The formation energy is from the elements' crystals and molecules, whose runs had their own cutoff and k-meshes, with no correction. The electrons' responses are plain r²SCAN's. The spectrum is of independent electrons on a finer mesh, with the empty bands raised by HSE06's shift. Tauc's line is fitted where α is 100,000 to 400,000 per cm. The index is at 1550 nm, from that spectrum alone. The index leaves out the defects' absorption, below the Tauc gap or under 0.25 eV in r²SCAN. A nearly gapless cell's index can be a fifth from the others'.", "check_against_measurements": {"summary": "Against measurements on chalcogenide films and glasses, this method's mean error, and its root-mean-square error in a change, were: density 3% low and 4% (32 cases, and 1 with no value); Young's modulus 14% low and 20% (32 cases); index 7% high and 11% (18 cases); dielectric constant κ 4% high and 24% (8 cases, and 2 with no value); Tauc gap 22% low and 29% (27 cases). Over amorphous materials of all sorts, they were 1% high and 2% for 50 bond lengths, and 1% high and 13% for 53 coordination numbers. Between like materials the Tauc gap did no better than predicting no change. There were too few cases to judge dielectric constant κ. No formation energy or thermal conductivity was compared.", "properties": {"density": {"bar": "met", "least_change_taken_as_resolved": "10%"}, "Young's modulus": {"bar": "missed, with an error in a change of 20%, against a bar of 13% and 44% for predicting no change", "least_change_taken_as_resolved": "22%"}, "refractive index": {"bar": "missed, with an error in a change of 11%, against a bar of 3.5% and 22% for predicting no change", "least_change_taken_as_resolved": "13%"}, "mean bond length": {"bar": "missed, with an error in a change of 2.7% among films, against a bar of 2% and 22% for predicting no change", "least_change_taken_as_resolved": "4%"}, "mean coordination number": {"bar": "missed, with an error in a change of 13% (15% among films), against a bar of 10% and 69% for predicting no change", "least_change_taken_as_resolved": "17%"}}, "failed": {"Tauc gap, between like materials": "an error in a change of 29%, against a bar of 9% and 24% for predicting no change"}}, "atoms_in_the_cell": {"Ge": 50, "In": 20, "Se": 30}, "density_g_per_cm3": 5.341, "youngs_modulus_gpa": 52.168, "mean_coordination": 3.7, "mean_bond_length_angstrom": 2.594, "formation_energy_ev_per_atom": -0.145, "bulk_modulus_gpa": 40.981, "shear_modulus_gpa": 20.254, "failures": [], "structure_from_the_learned_potential": {"cubic_cell_side_angstrom": 13.736, "positions_angstrom": {"Ge": [[12.229, 3.192, 3.874], [10.273, 1.612, 4.31], [5.629, 9.48, 4.629], [12.284, 9.873, 2.087], [1.988, 11.698, 8.403], [12.584, 0.412, 1.082], [2.51, 2.546, 1.965], [3.742, 10.0, 6.025], [4.223, 11.992, 7.268], [5.314, 7.037, 4.574], [0.208, 1.82, 2.633], [12.041, 0.023, 5.545], [11.913, 11.366, 6.135], [4.054, 0.597, 1.281], [2.133, 1.077, 6.059], [13.612, 7.8, 1.692], [8.115, 12.172, 3.095], [13.254, 6.65, 5.972], [4.22, 13.706, 5.45], [1.874, 10.249, 10.437], [6.263, 0.239, 0.068], [12.453, 5.579, 10.246], [1.539, 8.077, 9.153], [7.403, 9.535, 9.558], [3.688, 8.347, 7.888], [1.61, 9.966, 4.797], [5.855, 3.454, 4.282], [8.518, 13.35, 0.975], [1.973, 3.496, 5.93], [0.37, 10.487, 6.835], [3.833, 12.766, 3.179], [5.797, 11.29, 2.932], [5.233, 8.37, 9.831], [11.094, 9.881, 4.289], [5.038, 6.271, 11.195], [1.498, 11.941, 3.297], [8.803, 9.747, 3.271], [10.216, 1.266, 1.626], [3.404, 3.858, 3.926], [6.916, 4.289, 8.13], [8.367, 0.022, 4.969], [13.632, 11.816, 1.374], [0.519, 0.172, 4.439], [1.344, 0.307, 8.238], [7.288, 5.566, 4.713], [13.308, 8.348, 7.789], [3.344, 6.22, 3.438], [12.706, 0.686, 7.895], [6.29, 1.335, 5.451], [13.286, 4.122, 5.943]], "In": [[12.344, 3.931, 12.516], [9.886, 2.419, 7.838], [11.286, 8.977, 9.391], [2.851, 6.094, 12.752], [10.834, 5.295, 3.093], [9.809, 7.165, 13.267], [0.617, 10.976, 12.701], [8.532, 7.329, 6.397], [3.289, 9.271, 1.802], [6.779, 11.617, 7.972], [1.61, 1.537, 12.187], [2.874, 4.44, 8.252], [8.664, 13.631, 7.67], [5.093, 0.142, 10.194], [1.117, 7.48, 4.0], [11.45, 13.16, 9.851], [9.611, 11.748, 12.879], [5.849, 11.627, 12.514], [6.629, 5.05, 0.97], [8.599, 2.3, 11.657]], "Se": [[8.377, 6.27, 2.614], [4.063, 9.794, 11.423], [7.624, 9.872, 5.923], [9.332, 3.604, 5.533], [8.97, 4.052, 9.742], [1.325, 8.236, 13.503], [12.537, 3.095, 8.107], [2.484, 1.83, 9.749], [10.396, 11.241, 8.017], [4.682, 6.404, 6.886], [10.182, 9.675, 0.944], [12.775, 1.103, 12.407], [8.899, 7.664, 9.053], [11.841, 11.12, 11.463], [9.009, 13.612, 10.779], [7.901, 9.869, 11.892], [7.128, 5.967, 12.336], [2.811, 13.233, 13.191], [11.082, 7.402, 5.027], [4.372, 6.489, 1.273], [6.617, 2.743, 2.135], [6.062, 2.066, 12.261], [5.897, 10.002, 0.934], [1.715, 3.773, 13.638], [1.385, 5.844, 10.204], [5.033, 4.245, 9.854], [9.933, 3.212, 0.044], [12.048, 7.62, 11.521], [12.156, 6.055, 0.912], [6.301, 1.854, 7.848]]}}, "structure_relaxed_by_dft": {"cubic_cell_side_angstrom": 13.714, "positions_angstrom": {"Ge": [[11.97, 3.198, 4.057], [10.284, 1.334, 4.132], [5.586, 9.478, 4.575], [12.107, 9.986, 2.034], [2.002, 11.703, 8.36], [12.71, 0.449, 1.038], [2.374, 2.524, 1.954], [3.721, 9.987, 5.999], [4.228, 11.973, 7.264], [5.18, 7.069, 4.494], [0.093, 1.979, 2.686], [12.006, 0.011, 5.403], [11.848, 11.373, 6.099], [4.104, 0.705, 1.244], [2.087, 1.06, 6.011], [13.507, 7.961, 1.744], [8.09, 12.164, 3.127], [13.253, 6.65, 6.002], [4.202, 13.687, 5.445], [1.893, 10.247, 10.374], [6.34, 0.11, 0.062], [12.277, 5.507, 10.298], [1.554, 8.067, 9.096], [7.407, 9.511, 9.507], [3.686, 8.278, 7.813], [1.573, 10.004, 4.826], [5.743, 3.451, 4.224], [8.603, 13.154, 0.917], [1.956, 3.482, 5.931], [0.323, 10.563, 6.846], [3.831, 12.796, 3.154], [5.783, 11.316, 2.895], [5.258, 8.294, 9.718], [11.019, 9.939, 4.253], [5.101, 6.315, 11.24], [1.507, 11.93, 3.273], [8.678, 9.714, 3.372], [10.375, 0.976, 1.598], [3.275, 3.84, 3.865], [7.058, 4.507, 8.324], [8.352, 0.018, 5.038], [13.616, 11.84, 1.321], [0.508, 0.199, 4.361], [1.295, 0.284, 8.19], [7.102, 5.605, 4.617], [13.277, 8.402, 7.788], [3.229, 6.204, 3.385], [12.638, 0.698, 7.783], [6.256, 1.354, 5.402], [13.242, 4.118, 6.016]], "In": [[12.418, 3.866, 12.594], [9.954, 2.505, 7.868], [11.255, 8.967, 9.411], [2.678, 6.184, 12.521], [10.718, 5.358, 3.237], [9.919, 6.835, 13.361], [0.753, 10.985, 12.687], [8.608, 6.963, 6.461], [3.328, 9.279, 1.85], [6.84, 11.571, 7.854], [1.66, 1.488, 12.149], [2.951, 4.3, 8.262], [8.499, 0.093, 7.815], [5.328, 0.18, 10.085], [1.06, 7.556, 4.005], [11.383, 13.086, 9.717], [9.717, 11.533, 12.809], [5.879, 11.606, 12.319], [6.49, 5.093, 0.923], [8.718, 2.296, 11.854]], "Se": [[8.275, 6.249, 2.565], [4.089, 9.722, 11.351], [7.621, 9.727, 5.902], [9.563, 4.334, 6.087], [9.119, 4.009, 9.92], [1.284, 8.401, 13.576], [12.647, 3.101, 8.219], [2.488, 1.801, 9.666], [10.27, 11.255, 7.928], [4.614, 6.301, 6.788], [10.081, 9.429, 0.865], [12.777, 1.032, 12.277], [8.884, 7.615, 9.08], [11.956, 11.014, 11.276], [9.031, 13.57, 10.846], [7.881, 9.737, 11.852], [7.271, 5.921, 12.33], [2.904, 13.16, 13.099], [11.064, 7.47, 5.044], [4.228, 6.494, 1.189], [6.342, 2.745, 2.026], [6.163, 2.018, 12.277], [5.841, 10.049, 0.863], [1.677, 3.745, 13.554], [1.295, 5.778, 9.976], [5.085, 4.267, 9.942], [10.046, 3.16, 0.323], [12.039, 7.535, 11.582], [12.28, 6.008, 1.108], [6.273, 2.07, 7.773]]}}, "run_times": ["melt and quench on a learned NEP in LAMMPS, and an anneal on PET-MAD-S 1.6, 6 runs (100 atoms): 832 to 1,537 s each on 4 vCPUs (AMD EPYC, Intel Xeon).", "r²SCAN+rVV10 relaxation in VASP, 6 runs (100 atoms): 584 to 1,500 s each on 16 vCPUs (AMD EPYC).", "r²SCAN response to a field in VASP, with no result, 3 runs: 60 to 153 s each on 16 vCPUs (AMD EPYC).", "r²SCAN+rVV10 elastic constants in VASP, 6 runs (100 atoms): 783 to 1,643 s each on 16 vCPUs (AMD EPYC, Intel Xeon).", "HSE06 levels in VASP, 4 runs (100 atoms): 103 to 165 s each on 16 vCPUs (AMD EPYC, Intel Xeon).", "r²SCAN optical spectrum in VASP, 4 runs (100 atoms): 358 to 526 s each on 16 vCPUs (AMD EPYC, Intel Xeon).", "r²SCAN response to a field in VASP (100 atoms): 1,788 s on 16 vCPUs (Intel Xeon).", "r²SCAN+rVV10 force constants in VASP (100 atoms): 976 s on 16 vCPUs (AMD EPYC)."]}